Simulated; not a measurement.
{"formula": "Zr4InC2Te", "space_group": "P-6m2", "property": "optical response and colour of a metal", "method": {"name": "r²SCAN", "program": "dft", "known_error": "In our tests on 21 metals, its reflectance near 633 nm missed the measured one by 4 percentage points in the median, but by 19 to 28 in copper, TiN and AuAl₂, and in an earlier test by 38 in VN."}, "notes": ["The spectrum is that of independent particles, without local fields or spin–orbit coupling. The free electrons' damping isn't calculated, but taken as 0.1 eV. The transitions between bands are smeared by 0.1 eV, and their lifetimes, which would smooth peaks and dips, are left out.", "A reflectance is a flat surface's at normal incidence, and the colour is that of its mirror reflection in daylight. They and ε are means over polarisations. The film is free-standing and has that mean ε, and the sunlight is AM1.5G. The sphere is far smaller than the wavelength, and a value for a range is a mean over photon energy. The dip is the lowest clear local minimum from 390 to 750 nm, and its place is only rough.", "The lowest plasmon is taken as the first energy at which ε₁ rises through zero with an ε₂ under 2, or under 5 if that zero is sharp. The strongest peak of energy loss can lie far higher. Over 8 eV ε₁ often grazes zero, so the plasmon can be many eV wide, and another zero could have counted. Its energy hasn't been tested against measurement."], "structure": {"cell": {"a": 3.459, "c": 14.153}, "sites": [["Zr", "2g", 0, 0, 0.3467], ["Zr", "2h", "1/3", "2/3", 0.1753], ["In", "1a", 0, 0, 0], ["C", "2i", "2/3", "1/3", 0.2598], ["Te", "1d", "1/3", "2/3", 0.5]], "relaxed_in": "r²SCAN", "starting_structure": "a calculated one from the Open Quantum Materials Database"}, "values": {"unscreened_plasma_energy_of_free_electrons_eV": 3.04, "least_unscreened_plasma_energy_over_polarisations_eV": 1.83, "polarisation_of_plasmon_and_onset": "across c", "lowest_plasmon_eV": 17.7, "interband_onset_eV": null, "reflectance_percent": {"450 nm": 38, "550 nm": 48, "633 nm": 48, "650 nm": 48}, "permittivity_at_633_nm": {"ε1": 2.9, "ε2": 15}, "dip_in_reflectance": {"wavelength_nm": 420, "reflectance_percent": 37}, "interband_ε2": {"0.5 eV": 43, "0.75 eV": 45, "1 eV": 35, "1.25 eV": 24, "1.5 eV": 19, "2 eV": 15, "3 eV": 11, "5 eV": 10}, "colour_CIELAB": {"L*": 74, "a*": -2, "b*": 10, "C*": 10}, "sunlight_absorbed_by_an_opaque_piece_percent": 48, "daylight_through_a_10_nm_film_percent": 31, "width_of_hyperbolic_range_eV": 0.0, "absorption_of_a_small_sphere_in_water_um2_per_um3": {"400 to 700 nm": 17, "700 to 1350 nm": 5.9}, "mean_interband_ε2_from_800_to_2500_nm": 33}, "ground_state": {"method": "r²SCAN", "program": "dft", "energy_above_hull_meV_per_atom": 29, "magnetic_order": "none"}, "notes_on_the_results": {"notes": ["The free electrons' plasma energy is 3.04 eV (3.5 across c and 1.8 along c). The plasmon is given for light polarised across c, where the crystal conducts best. That polarisation's ε₁ first rises through zero at 0.52 eV, but with an ε₂ of 52 that is too damped to count as a plasmon. The lowest zero that is sharp, or has little loss, is the plasmon at 17.70 eV.", "For light polarised across c, the ε₂ of the transitions between bands is already over 1 at 0.3 eV, the lowest energy that is looked at, so no onset is given. A clear window, in which it stays under 1 just above the plasmon, is looked for only where the plasmon lies under 5 eV.", "At 633 nm, by axis, ε is −0.63 + 15i across c and 10 + 17i along c. Depending on the polarisation, it reflects 49% across c and 45% along c, a contrast of 4 points.", "The absorption of a small sphere of it in water has no strong, clear peak between 0.5 and 5 eV, but rises to 44 μm² per μm³ by 5 eV. The sphere's plasmon needs ε₁ near −3.5 and a small ε₂.", "From 0.72 eV to 2.44 eV, ε₁ is negative for one polarisation and positive for another, and that is the widest of several such stretches. But to count as hyperbolic it has to be larger in size than ε₂ in both, and no such range is 0.05 eV wide. Within that stretch it comes nearest at 1.26 eV, where ε is −9.6 + 26i across c and 7.7 + 21i along c."]}, "run_times": {"this_property": ["r²SCAN single point with independent-particle optics (8 atoms, 507 k-points, 107 bands, k·p interpolation between the k-points): 68 s on 4 vCPUs (AMD EPYC)."]}}